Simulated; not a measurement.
{"formula": "C12H6N2O2S2", "space_group": "P2_1/c", "property": "electric field gradients and quadrupole couplings", "method": {"name": "r²SCAN+rVV10", "program": "dft", "known_error": "In our tests on 74 crystals, 83 quadrupole couplings of various elements lay typically 10% from the measured ones, and within 25% four times in five, though small ones can be far off."}, "notes": ["The gradients are for atoms at rest. Vzz is the tensor's principal value of largest size. A coupling is the size of eQVzz/h, for the isotope's tabulated quadrupole moment Q (Stone, IAEA, INDC(NDS)-0833, 2021). A site's number counts its element's sites in the structure's order.", "Our tests had no ²H, and no ¹⁴N in a molecule. Where water or a CH₃, NH₃ or NH₄ group turns, a measured coupling is an average, and can be far smaller."], "caution": "The crystal's structure or ground state is in some doubt; see the notes after the results.", "structure": {"cell": {"a": 8.157, "b": 4.682, "c": 15.422, "beta": 115.28}, "sites": [["C", "4e", 0.0035, 0.0752, 0.3762], ["C", "4e", 0.0419, 0.5855, 0.0393], ["C", "4e", 0.1794, 0.7044, 0.5633], ["C", "4e", 0.212, 0.5925, 0.6529], ["C", "4e", 0.3444, 0.1217, 0.1858], ["C", "4e", 0.4146, 0.1663, 0.1197], ["H", "4e", 0.0995, 0.6807, 0.7533], ["H", "4e", 0.3879, 0.2371, 0.2527], ["H", "4e", 0.4812, 0.6836, 0.8755], ["O", "4e", 0.1151, 0.5837, 0.8665], ["N", "4e", 0.103, 0.7276, 0.6889], ["S", "4e", 0.3176, 0.5436, 0.5193]], "relaxed_in": "r²SCAN+rVV10", "starting_structure": "a measured one from the Crystallography Open Database"}, "values": {"sites": {"C1": {"Vzz_1e21_V_per_m2": 3.0, "asymmetry": 0.57}, "C2": {"Vzz_1e21_V_per_m2": 1.78, "asymmetry": 0.65}, "C3": {"Vzz_1e21_V_per_m2": 1.52, "asymmetry": 0.75}, "C4": {"Vzz_1e21_V_per_m2": -2.47, "asymmetry": 0.16}, "C5": {"Vzz_1e21_V_per_m2": 1.56, "asymmetry": 0.39}, "C6": {"Vzz_1e21_V_per_m2": -2.22, "asymmetry": 0.23}, "H1": {"Vzz_1e21_V_per_m2": 2.76, "asymmetry": 0.18, "isotope": "2H", "quadrupole_coupling_size_MHz": 0.191, "highest_NQR_line_MHz": 0.152}, "H2": {"Vzz_1e21_V_per_m2": 2.9, "asymmetry": 0.06, "isotope": "2H", "quadrupole_coupling_size_MHz": 0.201, "highest_NQR_line_MHz": 0.154}, "H3": {"Vzz_1e21_V_per_m2": 2.94, "asymmetry": 0.08, "isotope": "2H", "quadrupole_coupling_size_MHz": 0.203, "highest_NQR_line_MHz": 0.156}, "O": {"Vzz_1e21_V_per_m2": -13.3, "asymmetry": 0.39, "isotope": "17O", "quadrupole_coupling_size_MHz": 8.23, "highest_NQR_line_MHz": 2.4}, "N": {"Vzz_1e21_V_per_m2": -6.87, "asymmetry": 0.38, "Vzz_axis": "at 89° to the line to its nearest atom, an H", "isotope": "14N", "quadrupole_coupling_size_MHz": 3.4, "highest_NQR_line_MHz": 2.87}, "S": {"Vzz_1e21_V_per_m2": 17.2, "asymmetry": 0.52, "isotope": "33S", "quadrupole_coupling_size_MHz": 28.9, "highest_NQR_line_MHz": 15.1}}}, "ground_state": {"method": "r²SCAN+rVV10", "program": "dft", "energy_above_hull_meV_per_atom": 249, "magnetic_order": "none"}, "notes_on_the_results": {"notes": ["By Löwdin's projections, N's p orbital along the axis of Vzz holds 1.58 electrons, and the two across it 1.24 each on average. These counts move charge from anions to cations, so they compare only between sites with like neighbours, and to about 0.03 electron. In our tests such counts followed large changes of a gradient, but not always those of about 10%.", "The remaining notes are on the crystal's structure and ground state.", "In our tests on crystals of molecules, so narrow a gap in r²SCAN+rVV10 was typically 25 to 40% narrower than HSE06's, which may itself be too narrow."]}, "run_times": {"this_property": ["r²SCAN+rVV10 single point with electric field gradients (48 atoms, 80 k-points): 16 s on 16 vCPUs (AMD EPYC).", "r²SCAN+rVV10 single point (48 atoms, 80 k-points): 28 s on 16 vCPUs (AMD EPYC).", "Together these used 12 vCPU-minutes."]}}